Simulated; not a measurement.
{"formula": "Cs3NaMo2S8", "space_group": "P-3m1", "property": "relaxed structure and formation energy", "method": {"name": "r²SCAN+rVV10", "program": "dft"}, "notes": ["A learned potential took the relaxation's first steps, and DFT finished it. No distortion of lower symmetry was looked for, except any that an order of spins or orbitals brings, so the crystal may be unstable against one.", "The hull is built from a list of measured and predicted phases of these elements, in the same method. Most of those were relaxed by a learned potential and then loosely by DFT, which in a few left the potential's cell as it was.", "In our tests the cohesive energies of 22 transition metals missed by 0.4 eV per atom on average, and a compound carries its elements' errors in proportion.", "A label such as Cs1 counts that element's sites, in the structure's order.", "The formation energy is relative to bcc Cs, bcc Na, bcc Mo and orthorhombic S₈.", "Our list of phases has no other structure of this formula, so none was compared.", "The gap in r²SCAN+rVV10 is typically 20 to 30% too narrow, by our tests."], "values": {"formation_energy_eV_per_atom": -1.117, "energy_above_hull_meV_per_atom": 26, "cohesive_energy_eV_per_atom": 3.98, "band_gap_eV": 1.89, "gap_is_direct": false, "least_direct_gap_eV": 1.92, "density_g_per_cm3": 3.33, "volume_Å3_per_atom": 30.98, "magnetic_order": "none", "dimensions_of_bonding": 3, "is_polar": false, "nearest_neighbours_Å": {"Mo–S": 2.16, "Na–S": 2.82, "Cs–S": 3.48}, "neighbours": {"Cs1": "12 S (6 at 3.62 and 6 at 4.16 Å)", "Cs2": "10 S (1 at 3.48, 6 at 3.64 and 3 at 3.84 Å)", "Na": "6 S at 2.82 Å [NaS₆ octahedron, angles 80 to 100°]", "Mo": "4 S (1 at 2.16 and 3 at 2.19 Å) [MoS₄ tetrahedron]", "S1": "1 Mo at 2.16 Å and 4 Cs (1 at 3.48 and 3 at 4.16 Å)", "S2": "1 Mo at 2.19 Å, 1 Na at 2.82 Å and 4 Cs (1 at 3.62, 2 at 3.64 and 1 at 3.84 Å)"}, "lowest_mixture_of_other_formulas": [{"formula": "Cs2MoS4", "space_group": "Pnma", "share_of_atoms": 0.75, "formation_energy_eV_per_atom": -1.189, "structure_is_from": "the Materials Project"}, {"formula": "Na2S2", "space_group": "P6_3/mmc", "share_of_atoms": 0.143, "formation_energy_eV_per_atom": -1.01, "structure_is_from": "the Materials Project"}, {"formula": "MoS2", "space_group": "P6_3/mmc", "share_of_atoms": 0.107, "formation_energy_eV_per_atom": -0.991, "structure_is_from": "the Materials Project"}], "energy_above_that_mixture_meV_per_atom": 26}, "structure": {"cell": {"a": 7.203, "c": 9.654}, "sites": [["Cs", "1a", 0, 0, 0], ["Cs", "2d", "1/3", "2/3", 0.3586], ["Na", "1b", 0, 0, 0.5], ["Mo", "2d", "1/3", "2/3", 0.7743], ["S", "2d", "1/3", "2/3", 0.9978], ["S", "6i", 0.1686, 0.8314, 0.6949]], "relaxed_in": "r²SCAN+rVV10", "before_relaxation": {"source": "a calculated one from the Alexandria database", "space_group": "P-3m1", "cell": {"a": 7.413, "c": 9.926}, "sites": [["Cs", "1a", 0, 0, 0], ["Cs", "2d", "1/3", "2/3", 0.3482], ["Na", "1b", 0, 0, 0.5], ["Mo", "2d", "1/3", "2/3", 0.7663], ["S", "2d", "1/3", "2/3", 0.9851], ["S", "6i", 0.1713, 0.8287, 0.6907]]}}, "notes_on_the_results": {"notes": ["Through its 6 S, Na shares corners with 6 Mo. Through its 4 S, Mo shares corners with 3 Na. That count leaves out Cs.", "No moments survive from a start with parallel spins.", "The band gap is indirect, from Γ to M. The least direct gap lies at M."], "on_the_method": {"known_error": "On compounds with a large volume per atom in our tests, it missed measured formation enthalpies by 0.06 eV per atom and volumes by 1.7% on average. Its competing phases and elements may have used any of our builds. Put on one zero, their energies agreed within 0.13 meV per atom in nine of ten, but about one magnetic run in fifty ended in another state."}}, "run_times": {"relaxation_and_ground_state": ["The learned potential PET-MAD, first guess at the structure, which DFT may not use (14 atoms): 17 s on 4 vCPUs (Intel Xeon).", "r²SCAN+rVV10 single point, 2 runs (14 atoms): 16 s (36 k-points, spin-polarised) and 17 s (100 k-points) on 4 vCPUs (Intel Xeon).", "r²SCAN+rVV10 relaxation (14 atoms, 36 k-points, 7 steps): 10 s on 16 vCPUs (Intel Xeon).", "r²SCAN+rVV10 single point with band energies (14 atoms, 36 k-points, bands at 25 k-points): 8 s on 16 vCPUs (Intel Xeon).", "r²SCAN+rVV10 single point with band energies (14 atoms, 36 k-points, bands at 8 k-points): 10 s on 4 vCPUs (Intel Xeon).", "Together these used 8.8 vCPU-minutes."]}}